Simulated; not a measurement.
{"series": "Ions by the loss of OEt from SiHₙ(OEt), in the gas", "what_changes": "the number of H ligands, n", "about": "These values are gathered from the members' own records, and the series may have further members that aren't given here. A pair of members is compared in the methods that have both. The methods disagree on it if two put it in opposite orders, each by more than any stated margin, and it's otherwise too close to tell if one is within that margin. Signs are counted likewise. A percentage is null where the mean size is within the margin. Agreement between methods doesn't show that they're right.", "quantities": [{"quantity": "the threshold at 0 K of dissociative attachment, with the electron on what is lost, in eV", "methods_and_checks": ["A threshold is the least energy that an electron has to bring for the parts at rest, with no barrier or resonance calculated, and a negative one means that the step gives out energy. Single points in PySCF, in a triple-zeta basis with diffuse functions (quadruple zeta for CCSD(T)), on ωB97X-D3(BJ) structures, with a shared spin–orbit shift and, unless the value is vertical, zero-point energy. A member may never have been made. Each ion has the lowest form that any start reached. Other isomers weren't searched for, and may lie lower. Thresholds of attachment aren't checked against measurements."], "members": [{"member": "e⁻ + Si(OEt) → Si + OEt⁻", "ωB97M-V": 2.98, "PBE0-D3(BJ)": 2.91, "r²SCAN-D4": 2.86, "B2GP-PLYP-D3(BJ)": 2.94, "CCSD(T)": 2.89}, {"member": "e⁻ + SiH(OEt) → SiH + OEt⁻", "ωB97M-V": 3.1, "PBE0-D3(BJ)": 2.94, "r²SCAN-D4": 2.89, "B2GP-PLYP-D3(BJ)": 3.03, "CCSD(T)": 3.03}, {"member": "e⁻ + SiH2(OEt) → SiH2 + OEt⁻", "ωB97M-V": 2.0, "PBE0-D3(BJ)": 2.24, "r²SCAN-D4": 2.33, "B2GP-PLYP-D3(BJ)": 2.2, "CCSD(T)": 2.07}, {"member": "e⁻ + SiH3(OEt) → SiH3 + OEt⁻", "ωB97M-V": 3.13, "PBE0-D3(BJ)": 2.93, "r²SCAN-D4": 2.83, "B2GP-PLYP-D3(BJ)": 3.09, "CCSD(T)": 3.08}], "agreement": {"margin": 0.05, "all methods": {"on_each_member's_sign": {"agree": 4, "disagree": 0}, "on_each_pair's_order": {"agree": 3, "disagree": 1, "too_close_to_tell": 2}}, "PBE0-D3(BJ) against ωB97M-V": {"on_each_member's_sign": {"agree": 4, "disagree": 0}, "on_each_pair's_order": {"agree": 3, "disagree": 0, "too_close_to_tell": 3}, "mean_difference": -0.0475, "mean_absolute_difference_as_percent_of_the_mean_size": 6.0, "mean_absolute_difference_in_changes_between_members_as_percent_of_their_mean_size": 40.2}, "r²SCAN-D4 against ωB97M-V": {"on_each_member's_sign": {"agree": 4, "disagree": 0}, "on_each_pair's_order": {"agree": 3, "disagree": 0, "too_close_to_tell": 3}, "mean_difference": -0.075, "mean_absolute_difference_as_percent_of_the_mean_size": 8.6, "mean_absolute_difference_in_changes_between_members_as_percent_of_their_mean_size": 56.4}, "B2GP-PLYP-D3(BJ) against ωB97M-V": {"on_each_member's_sign": {"agree": 4, "disagree": 0}, "on_each_pair's_order": {"agree": 5, "disagree": 0, "too_close_to_tell": 1}, "mean_difference": 0.0125, "mean_absolute_difference_as_percent_of_the_mean_size": 3.1, "mean_absolute_difference_in_changes_between_members_as_percent_of_their_mean_size": 23.1}, "CCSD(T) against ωB97M-V": {"on_each_member's_sign": {"agree": 4, "disagree": 0}, "on_each_pair's_order": {"agree": 5, "disagree": 0, "too_close_to_tell": 1}, "mean_difference": -0.035, "mean_absolute_difference_as_percent_of_the_mean_size": 2.5, "mean_absolute_difference_in_changes_between_members_as_percent_of_their_mean_size": 14.2}}}, {"quantity": "the threshold at 0 K of dissociative ionisation, in eV", "methods_and_checks": ["A threshold is the least energy that an electron has to bring for the parts at rest, with no barrier or resonance calculated, and a negative one means that the step gives out energy. Single points in PySCF, in a triple-zeta basis with diffuse functions (quadruple zeta for CCSD(T)), on ωB97X-D3(BJ) structures, with a shared spin–orbit shift and, unless the value is vertical, zero-point energy. A member may never have been made. Each ion has the lowest form that any start reached. Other isomers weren't searched for, and may lie lower. The check that follows covers only the members that are marked as within it. On 16 measured thresholds of dissociative ionisation (of halomethanes, three hydrides and three carbonyls), ωB97M-V is off by a mean of 0.25 eV (2.1%), which passes the limit of 3% that was set beforehand, as do its trends."], "members": [{"member": "e⁻ + Si(OEt) → Si⁺ + OEt + 2 e⁻", "note": "OEt keeps 1 imaginary mode, of up to 64i cm⁻¹, which pushing the atoms that way didn't remove.", "ωB97M-V": 12.42, "PBE0-D3(BJ)": 12.56, "r²SCAN-D4": 12.65, "B2GP-PLYP-D3(BJ)": 12.55, "CCSD(T)": 12.66}, {"member": "e⁻ + SiH(OEt) → SiH⁺ + OEt + 2 e⁻", "note": "OEt keeps 1 imaginary mode, of up to 64i cm⁻¹, which pushing the atoms that way didn't remove.", "ωB97M-V": 12.38, "PBE0-D3(BJ)": 12.48, "r²SCAN-D4": 12.59, "B2GP-PLYP-D3(BJ)": 12.51, "CCSD(T)": 12.6}, {"member": "e⁻ + SiH2(OEt) → SiH2⁺ + OEt + 2 e⁻", "note": "OEt keeps 1 imaginary mode, of up to 64i cm⁻¹, which pushing the atoms that way didn't remove.", "ωB97M-V": 12.59, "PBE0-D3(BJ)": 12.64, "r²SCAN-D4": 12.69, "B2GP-PLYP-D3(BJ)": 12.71, "CCSD(T)": 12.83}, {"member": "e⁻ + SiH3(OEt) → SiH3⁺ + OEt + 2 e⁻", "note": "OEt keeps 1 imaginary mode, of up to 64i cm⁻¹, which pushing the atoms that way didn't remove.", "ωB97M-V": 12.65, "PBE0-D3(BJ)": 12.61, "r²SCAN-D4": 12.67, "B2GP-PLYP-D3(BJ)": 12.71, "CCSD(T)": 12.83}], "agreement": {"margin": 0.05, "all methods": {"on_each_member's_sign": {"agree": 4, "disagree": 0}, "on_each_pair's_order": {"agree": 2, "disagree": 0, "too_close_to_tell": 4}}, "PBE0-D3(BJ) against ωB97M-V": {"on_each_member's_sign": {"agree": 4, "disagree": 0}, "on_each_pair's_order": {"agree": 3, "disagree": 0, "too_close_to_tell": 3}, "mean_difference": 0.0625, "mean_absolute_difference_as_percent_of_the_mean_size": 0.7, "mean_absolute_difference_in_changes_between_members_as_percent_of_their_mean_size": 60.2}, "r²SCAN-D4 against ωB97M-V": {"on_each_member's_sign": {"agree": 4, "disagree": 0}, "on_each_pair's_order": {"agree": 2, "disagree": 0, "too_close_to_tell": 4}, "mean_difference": 0.14, "mean_absolute_difference_as_percent_of_the_mean_size": 1.1, "mean_absolute_difference_in_changes_between_members_as_percent_of_their_mean_size": 75.5}, "B2GP-PLYP-D3(BJ) against ωB97M-V": {"on_each_member's_sign": {"agree": 4, "disagree": 0}, "on_each_pair's_order": {"agree": 4, "disagree": 0, "too_close_to_tell": 2}, "mean_difference": 0.11, "mean_absolute_difference_as_percent_of_the_mean_size": 0.9, "mean_absolute_difference_in_changes_between_members_as_percent_of_their_mean_size": 22.4}, "CCSD(T) against ωB97M-V": {"on_each_member's_sign": {"agree": 4, "disagree": 0}, "on_each_pair's_order": {"agree": 4, "disagree": 0, "too_close_to_tell": 2}, "mean_difference": 0.22, "mean_absolute_difference_as_percent_of_the_mean_size": 1.8, "mean_absolute_difference_in_changes_between_members_as_percent_of_their_mean_size": 20.4}}}, {"quantity": "the threshold at 0 K of dissociative attachment, with the electron on what remains, in eV", "methods_and_checks": ["A threshold is the least energy that an electron has to bring for the parts at rest, with no barrier or resonance calculated, and a negative one means that the step gives out energy. Single points in PySCF, in a triple-zeta basis with diffuse functions (quadruple zeta for CCSD(T)), on ωB97X-D3(BJ) structures, with a shared spin–orbit shift and, unless the value is vertical, zero-point energy. A member may never have been made. Each ion has the lowest form that any start reached. Other isomers weren't searched for, and may lie lower. Thresholds of attachment aren't checked against measurements."], "members": [{"member": "e⁻ + Si(OEt) → Si⁻ + OEt", "note": "OEt keeps 1 imaginary mode, of up to 64i cm⁻¹, which pushing the atoms that way didn't remove.", "ωB97M-V": 3.25, "PBE0-D3(BJ)": 2.92, "r²SCAN-D4": 2.83, "B2GP-PLYP-D3(BJ)": 3.3, "CCSD(T)": 3.14}, {"member": "e⁻ + SiH(OEt) → SiH⁻ + OEt", "note": "OEt keeps 1 imaginary mode, of up to 64i cm⁻¹, which pushing the atoms that way didn't remove.", "ωB97M-V": 3.52, "PBE0-D3(BJ)": 3.06, "r²SCAN-D4": 2.92, "B2GP-PLYP-D3(BJ)": 3.5, "CCSD(T)": 3.44}, {"member": "e⁻ + SiH2(OEt) → SiH2⁻ + OEt", "note": "OEt keeps 1 imaginary mode, of up to 64i cm⁻¹, which pushing the atoms that way didn't remove.", "ωB97M-V": 2.57, "PBE0-D3(BJ)": 2.46, "r²SCAN-D4": 2.44, "B2GP-PLYP-D3(BJ)": 2.78, "CCSD(T)": 2.66}, {"member": "e⁻ + SiH3(OEt) → SiH3⁻ + OEt", "note": "OEt keeps 1 imaginary mode, of up to 64i cm⁻¹, which pushing the atoms that way didn't remove.", "ωB97M-V": 3.23, "PBE0-D3(BJ)": 3.07, "r²SCAN-D4": 3.06, "B2GP-PLYP-D3(BJ)": 3.45, "CCSD(T)": 3.36}], "agreement": {"margin": 0.05, "all methods": {"on_each_member's_sign": {"agree": 4, "disagree": 0}, "on_each_pair's_order": {"agree": 4, "disagree": 1, "too_close_to_tell": 1}}, "PBE0-D3(BJ) against ωB97M-V": {"on_each_member's_sign": {"agree": 4, "disagree": 0}, "on_each_pair's_order": {"agree": 4, "disagree": 0, "too_close_to_tell": 2}, "mean_difference": -0.265, "mean_absolute_difference_as_percent_of_the_mean_size": 8.4, "mean_absolute_difference_in_changes_between_members_as_percent_of_their_mean_size": 42.5}, "r²SCAN-D4 against ωB97M-V": {"on_each_member's_sign": {"agree": 4, "disagree": 0}, "on_each_pair's_order": {"agree": 4, "disagree": 1, "too_close_to_tell": 1}, "mean_difference": -0.33, "mean_absolute_difference_as_percent_of_the_mean_size": 10.5, "mean_absolute_difference_in_changes_between_members_as_percent_of_their_mean_size": 57.8}, "B2GP-PLYP-D3(BJ) against ωB97M-V": {"on_each_member's_sign": {"agree": 4, "disagree": 0}, "on_each_pair's_order": {"agree": 4, "disagree": 0, "too_close_to_tell": 2}, "mean_difference": 0.115, "mean_absolute_difference_as_percent_of_the_mean_size": 4.0, "mean_absolute_difference_in_changes_between_members_as_percent_of_their_mean_size": 30.7}, "CCSD(T) against ωB97M-V": {"on_each_member's_sign": {"agree": 4, "disagree": 0}, "on_each_pair's_order": {"agree": 5, "disagree": 0, "too_close_to_tell": 1}, "mean_difference": 0.0075, "mean_absolute_difference_as_percent_of_the_mean_size": 3.3, "mean_absolute_difference_in_changes_between_members_as_percent_of_their_mean_size": 31.0}}}]}